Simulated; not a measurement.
{"formula": "Rb2PtS2", "space_group": "Immm", "property": "Bader charges", "method": {"name": "r²SCAN+rVV10, with Bader's analysis of the density", "program": "our DFT code", "known_error": "In our tests on over 100 crystals, our DFT code's and VASP's mean charges of an element differed by 0.01 e in the median, and by about 0.3 e at most, in perchlorates, where our DFT code's match a calculation with all the electrons."}, "notes": ["A Bader charge is not an oxidation state: in a salt it's usually smaller, and in an alloy it also counts how the atoms share the space.", "Our own script averages the atoms' charges, and gives any maximum of the density on a bond between two like atoms of a non-metal or metalloid to those atoms.", "The values leave out spin–orbit coupling.", "The remaining notes are on the crystal's structure and ground state.", "The gap in r²SCAN+rVV10 is typically 20 to 30% too narrow, by our tests."], "caution": "The crystal's structure or ground state is in some doubt; see the notes after the results.", "structure": {"cell": {"a": 3.636, "b": 7.253, "c": 9.773}, "sites": [["Rb", "4i", 0, 0, 0.3083], ["Pt", "2b", 0, 0.5, 0.5], ["S", "4g", 0, 0.2106, 0]], "relaxed_in": "r²SCAN+rVV10", "starting_structure": "a measured one from the Crystallography Open Database"}, "values": {"mean_charges_e": {"Rb": 0.79, "Pt": 0.07, "S": -0.82}, "mean_basin_volumes_Å3": {"Rb": 25.9, "Pt": 23.6, "S": 26.8}}, "ground_state": {"method": "r²SCAN+rVV10", "program": "our DFT code", "energy_above_hull_meV_per_atom": 0, "magnetic_order": "none"}, "notes_on_the_results": {"notes": ["The remaining notes are on the crystal's structure and ground state.", "Learned potentials relaxed some other structures of this formula and put them higher, and DFT didn't calculate them, so one may still be lower."]}, "run_times": {"this_property": ["Our DFT code, r²SCAN+rVV10 single point with Bader charges (5 atoms, 288 k-points): 9 s on 4 vCPUs (AMD EPYC)."]}}